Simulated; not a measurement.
{"formula": "Ca2Zn2Bi3", "space_group": "C2/m", "property": "plasma frequency and Fermi velocity", "method": {"name": "r²SCAN+rVV10", "program": "The DFT code and BoltzTraP2 26.3.1", "known_error": "In our tests on 28 metals, its plasma frequencies missed the measured ones by 13% in the median and were mostly too high, most of all in the magnets Fe and FeSn, at 1.7 and 2.6 times the measured."}, "caution": "Some of these results are doubtful; see the notes after them.", "structure": {"cell": {"a": 16.799, "b": 4.592, "c": 12.425, "beta": 126.14}, "sites": [["Ca", "4i", 0.0863, 0, 0.4316], ["Ca", "4i", 0.2419, 0, 0.8405], ["Zn", "4i", 0.0949, 0, 0.1662], ["Zn", "4i", 0.4604, 0, 0.1919], ["Bi", "4i", 0.1166, 0, 0.9627], ["Bi", "4i", 0.3335, 0, 0.6743], ["Bi", "4i", 0.4034, 0, 0.3637]], "relaxed_in": "r²SCAN+rVV10", "starting_structure": "a calculated one from the Alexandria database"}, "values": {"plasma_frequency_eV": null, "rms_fermi_velocity_1e5_m_per_s": null, "resistivity_times_mean_free_path_1e-16_ohm_m2": null}, "ground_state": {"method": "r²SCAN+rVV10", "program": "dft", "energy_above_hull_meV_per_atom": 40, "magnetic_order": "none"}, "notes_on_the_results": {"notes": ["BoltzTraP2 interpolated the bands from 9230 irreducible k-points. The sums over the Fermi surface are at 300 K, without spin–orbit coupling. The plasma frequency is Drude's, unscreened. All electrons are taken to have one mean free path λ, which isn't calculated. Correlations that make electrons heavier are left out. The figures below failed a check, so they are only a guide, and aren't given as values.", "The plasma frequency is 0.66 eV along b, 0.37 at 16° from the normal to the ab plane and 0.21 at 16° from a, with a root mean square of 0.45. The root-mean-square velocity is 3.44 × 10⁵ m/s. On their own k-mesh, these sums have 0.018 states per eV and atom at the Fermi level.", "The resistivity times λ is 452 × 10⁻¹⁶ Ω m² along b, 1300 at 16° from the normal to the ab plane and 3000 at 16° from a, with a harmonic mean of 913. A product of over 999 isn't given as a value, since it is only rough, and the k-mesh's noise can make it far too low.", "With under 0.02 states per eV and atom at the Fermi level the sums are unsure, since the k-meshes may miss or misjudge such small pockets of carriers. The valence and conduction bands overlap by next to nothing, if at all, so the number of carriers depends strongly on the temperature.", "The remaining notes are on the crystal's structure and ground state.", "The ground state's bands, in r²SCAN+rVV10, touch or overlap only slightly, and that functional can close a real gap.", "Spin–orbit coupling takes the ground state's density of states at the Fermi level from 0.02 to 0.06 per eV per atom."]}, "run_times": {"this_property": ["r²SCAN+rVV10 single point with band energies, 16 runs (14 atoms, 120 k-points): from 15 s (bands at 58 k-points) to 3.2 min (bands at 1,846 k-points) on 16 vCPUs, summing to 18 min.", "BoltzTraP2, band interpolation and Boltzmann transport, 4 runs (14 atoms, 5 bands): from 2 s (58 irreducible k-points) to 6 s (1,130 irreducible k-points) on 4 vCPUs (AMD EPYC), summing to 14 s.", "BoltzTraP2, band interpolation and Boltzmann transport, 2 runs (14 atoms, 5 bands): 20 s (3,328 irreducible k-points) and 3.7 min (9,230 irreducible k-points) on 32 vCPUs (AMD EPYC).", "Together these used 7.1 vCPU-hours."]}}